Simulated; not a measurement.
{"formula": "Zn1.25Mg0.75PN3", "space_group": "Cmc2_1", "property": "random alloy", "of": {"alloy": "(Zn1-xMgx)2PN3", "x": 0.375}, "method": {"name": "r²SCAN on a special quasirandom cell of 120 atoms, at 0 K and without the entropy of mixing; the gap is HSE06's without spin–orbit coupling, self-consistent on one k-point, plus what a dense mesh adds in the end members, and with degenerate band edges averaged", "program": "The DFT code, and icet 4.0 for the arrangement", "known_error": "In our tests on crystals other than halides to which it gave 4 to 6 eV, HSE06 missed 14 measured band gaps by 0.4 eV on average, nearly always too narrow, and 28 edges of absorption by as much, either way; in 15 alloys, mostly of tetrahedral semiconductors, its bowing was 0.2 eV off on average."}, "notes": ["The distances are means over each shared site's 4 nearest atoms.", "The formation energy is relative to hcp Zn, hcp Mg, black P (measured enthalpies usually start from red P or else from white P, which lies higher) and N₂ molecules.", "Coordinates of k are in the reciprocal axes of the conventional cell."], "values": {"band_gap_eV": 4.48, "band_gap_with_spin_orbit_eV": 4.48, "gap_type": "indirect", "valence_top_at": "near k = (0, 0, 0.48)", "conduction_bottom_at": "Γ", "least_direct_gap_at_the_points_calculated_eV": 5.4, "bowing_at_this_x_eV": 0.37, "end_members_gaps_in_this_structure_eV": {"Zn2PN3": 4.17, "Mg2PN3": 5.07}, "mixing_energy_meV_per_atom": 1.2, "interaction_parameter_eV_per_shared_site": 0.016, "formation_energy_eV_per_atom": -0.762, "density_g_per_cm3": 4.52, "volume_Å3_per_atom": 10.58, "volume_above_vegards_law_percent": 0.1, "mean_nearest_neighbour_distances_Å": {"Zn–N": 2.05, "Mg–N": 2.07}}, "structure": {"cell": {"a": 9.461, "b": 5.51, "c": 4.872}, "sites": [[{"Zn": 0.625, "Mg": 0.375}, "8b", 0.1646, 0.1616, 0], ["P", "4a", 0, 0.3393, 0.4964], ["N", "4a", 0, 0.3838, 0.8449], ["N", "8b", 0.1429, 0.1965, 0.4165]], "relaxed_in": "r²SCAN", "starting_structure": "one between the relaxed Zn2PN3 and Mg2PN3, both begun in the structure of Zn2PN3, which is a calculated one from the Materials Project"}, "ground_state": {"method": "r²SCAN", "program": "dft", "energy_above_hull_meV_per_atom": 1}, "notes_on_the_results": {"notes": ["The bowing is of the gap from near k = (0, 0, 0.48) to Γ, which is 4.27 eV in Zn2PN3 and 5.07 in Mg2PN3.", "The structure is the supercell's average, in Zn2PN3's symmetry, and the atoms lie up to 0.10 Å from its sites. A learned potential took the relaxation's first steps, and DFT finished it."]}, "run_times": {"this_property": ["r²SCAN single point, 2 runs (12 atoms): 10 s (72 k-points, spin-polarised) and 14 s (300 k-points) on 4 vCPUs (AMD EPYC).", "r²SCAN relaxation (12 atoms, 72 k-points, 6 steps): 11 s on 4 vCPUs (AMD EPYC).", "r²SCAN single point with band energies, 3 runs (12 atoms, 72 k-points): from 7 s (bands at 23 k-points) to 13 s (bands at 101 k-points) on 4 vCPUs (AMD EPYC), summing to 27 s.", "The learned potential PET-MAD, first guess at the structure, which DFT may not use (12 atoms): 20 s on 4 vCPUs (AMD EPYC).", "r²SCAN single point, 5 runs (12 atoms): from 9 s (72 k-points, spin-polarised) to 11 s (80 k-points) on 4 vCPUs (AMD EPYC), summing to 51 s.", "r²SCAN relaxation, 3 runs (12 atoms): from 7 s (48 k-points, 2 steps) to 11 s (48 k-points, 7 steps) on 4 vCPUs (AMD EPYC), summing to 28 s.", "r²SCAN relaxation (120 atoms, 2×2×2 k-mesh, 5 steps): 53 s on 16 vCPUs (AMD EPYC).", "r²SCAN single point with band energies, 5 runs (12 atoms): from 6 s (10 k-points, bands at 5 k-points) to 14 s (72 k-points, bands at 96 k-points) on 4 vCPUs (AMD EPYC), summing to 44 s.", "r²SCAN single point with band energies (120 atoms, 1 k-point, bands at 5 k-points): 36 s on 16 vCPUs (AMD EPYC).", "The learned potential PET-MAD, relaxations of the shaken end members, with the choice of their supercell (120 atoms): 58 s on 4 vCPUs (AMD EPYC).", "HSE06 single point with band energies, 4 runs (12 atoms, bands at 5 k-points): from 11 s (48 k-points) to 14 s (10 k-points) on 16 vCPUs (AMD EPYC), summing to 49 s.", "icet and the learned potential PET-MAD, search for a special quasirandom structure, and its relaxation to start DFT from (120 atoms): 64 s on 4 vCPUs (AMD EPYC).", "r²SCAN+SOC single point with band energies, 2 runs (12 atoms, 10 k-points, bands at 5 k-points): 12 to 13 s each on 4 vCPUs (AMD EPYC).", "HSE06 single point with unfolded bands (120 atoms, 1 k-point, bands at 4 k-points): 24 min on 16 vCPUs (AMD EPYC).", "Together these used 7.4 vCPU-hours.", "Its runs, timed or not, include those on its pure end members."]}}